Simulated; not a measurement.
{"material": "Fm-3m Co₂MnAl(111) on Cmcm HfTe₅(010)", "family": "joints between two conductors", "design": {"substrate": "HfTe5", "film": "Co2MnAl", "fit": 1}, "method": "One abrupt interface between two stoichiometric slabs in vacuum, at 0 K, with the film strained to the substrate. Indices are on the axes of each space group's standard setting. Each crystal was relaxed beforehand in r²SCAN+rVV10 in VASP. The learned potential PET-MAD ranked its faces and endings, and with D3 chose the arrangement, and but for magnetic metals and some other magnets set the film's thinning and inner displacements and each slab's far face, which DFT holds as they are. r²SCAN+rVV10 in our DFT code (PAW, 480 eV, dipole correction) relaxed up to 6 Å on each side of the interface, and the same atoms of each slab alone, for up to three pairs of endings. The values are those of the pair with the highest work of separation less the cost of its two cuts, which is the potential's less what the bare slabs gain in DFT.", "check_against_measurements": {"summary": "The works were compared with published values for 30 pairs. The 6 pairs of solid elements, whose values rest on estimated surface energies, were 0.27 J/m² off (root mean square), but the 24 of a metal on a carbide, nitride or boride, mostly measured as liquid drops and then raised by 28% (the median by which the solid metals' calculated surface energies exceed their liquids' measured surface tensions), were 1.3 J/m² too high on average, and their differences hardly beat predicting none (1.15 against 1.26 J/m²). The work functions of 41 faces, nearly all of elements, were 0.31 eV off, and 0.11 eV too low on average. Works between other compounds, and the distance, are unchecked. About a fifth of the library was added after this comparison: most of its magnets, ordered alloys and semimetals, every crystal of over 24 atoms, and those with Pr, Nd or a noble gas.", "properties": {"work of separation": {"bar": "missed, with an error in a change of 1.18 J/m², against a bar of 0.45 and 1.44 for predicting no change", "least_change_taken_as_resolved": "1.45 J/m²"}, "contact potential": {"bar": "missed, with an error in a change of 0.41 eV, against a bar of 0.30 and 0.82 for predicting no change", "least_change_taken_as_resolved": "0.45 eV"}}}, "warnings": ["r²SCAN often makes a magnetic metal's moments too large, as it may Co₂MnAl's.", "Nothing tests how far the two crystals would react in time, or whether this interface could be grown. Other faces, endings or oxygen contents can give very different values."], "caution": "Some of these results are doubtful; see the notes after them.", "substrate": {"formula": "HfTe5", "space_group": "Cmcm", "lattice_lengths_A": [3.994, 14.745, 13.71], "face": "(010)", "cells_in_the_ending": 1, "outer_planes_before_relaxing": "Te₂, HfTe at 1.5 Å, Te₂ at 2.1 Å", "on_the_relaxed_bare_face": "each element's outermost atom lies at a depth of 0.0 Å for Te and 1.7 Å for Hf", "bare_work_function_eV": 4.52}, "film": {"formula": "Co2MnAl", "space_group": "Fm-3m", "lattice_lengths_A": [5.646, 5.646, 5.646], "face": "(111)", "cells_in_the_ending": 1, "outer_planes_before_relaxing": "Co, Mn at 0.8 Å, Co at 1.6 Å, Al at 2.4 Å", "on_the_relaxed_bare_face": "each element's outermost atom lies at a depth of 0.0 Å for Co, 0.8 Å for Mn and 2.4 Å for Al", "note": "The lattice lengths are the unstrained crystal's, and the bare levels the strained film's.", "bare_work_function_eV": 4.22}, "fit": "4 cells of Co₂MnAl(111) on 1 of HfTe₅(010), with [10-1] along [100], in 54.8 Å² and 88 atoms; the film is strained by +0.1% and −0.9% in the plane and +0.4% along its normal", "values": {"work_of_separation_J_per_m2": 2.21, "shortest_distance_across_A": 2.47, "contact_potential_eV": -0.3}, "standard_errors": {"contact_potential_eV": 0.11}, "definitions": {"work_of_separation_J_per_m2": "The energy to part the interface into two relaxed slabs, with the film still strained.", "shortest_distance_across_A": "The shortest distance between an atom of the substrate and one of the film.", "contact_potential_eV": "The film's work function less the substrate's, on the bare faces that join.", "standard_errors": "Rough allowances for tied endings, a field in a slab, charge in r²SCAN's bands or a semimetal's gap on the k-mesh. They aren't statistical, and leave out the method's own error."}, "search": ["the learned potential PET-MAD, with D3's dispersion, relaxed 30 placings of 3 pairs of endings, and has a work of separation of 2.08 J/m² for this one", "HfTe₅ ends, before relaxing and in one cell of its face, in Te₂, HfTe at 1.5 Å, Te₂ at 2.1 Å", "Co₂MnAl ends, before relaxing and in one cell of its face, in Co, Mn at 0.8 Å, Co at 1.6 Å, Al at 2.4 Å", "the potential has no spin, and was given Ni in place of Co and Cr in place of Mn", "in the search, magnetic Co₂MnAl kept its bulk's structure throughout"], "other_endings": ["in the same DFT with Co₂MnAl ending in Mn, Co at 0.8 Å, Al at 1.6 Å, Co at 2.4 Å, which ranks 0.91 J/m² behind: contact potential −0.59 eV and work of separation 1.62 J/m², with a bare work function of 3.93 eV for Co₂MnAl and Co–Te nearest across (its joined cell's furthest atom, of Te, moved 2.13 Å; less sure, for a rearranged joined cell)", "in the same DFT with Co₂MnAl ending in Al, Co at 0.8 Å, Mn at 1.6 Å, Co at 2.4 Å, which ranks 1.14 J/m² behind: contact potential −0.15 eV and work of separation 1.17 J/m², with a bare work function of 4.37 eV for Co₂MnAl and Co–Te nearest across (its joined cell's furthest atom, of Te, moved 2.02 Å; less sure, for a rearranged joined cell, the start of a reaction or of mixing and an unsettled relaxation)"], "bonding": "shortest distance across 2.47 Å (Co–Te, the film's atom first); contacts within 1.17 times their covalent radii and 0.7 Å of both atoms' shortest: Co–Te 21.9 per nm² at 2.47–2.87 Å, Mn–Te 12.8 per nm² at 2.62–2.95 Å, Mn–Hf 1.8 per nm² at 3.36 Å", "magnetism": ["bulk Co₂MnAl is ferromagnetic, with 0.8 µB on Co and 2.9 µB on Mn and 4.1 µB for each formula unit, which came lowest from 10 collinear starts in VASP's r²SCAN before it was relaxed, by 54 meV for each magnetic atom; longer and non-collinear orders weren't tried, and the real crystal's may differ", "in our DFT code's spheres, which differ from VASP's, its magnetic atoms nearest the interface have 0.8 to 1.6 µB on Co, against 1.8 µB on Co at the bare face; inside the slab they have 2.8 µB on Mn and 0.9 µB on Co", "with spins started as in the bulk, the joined cell has 73.7 µB, and its parts 80.1"], "moments_of_the_structures_atoms_bohr_magnetons": [-0.0, -0.0, 0.0, 0.0, 0.0, -0.0, -0.0, 0.0, 0.0, -0.0, 0.0, 0.0, 0.0, -0.0, 0.01, 0.04, 0.03, 0.01, -0.01, 0.0, -0.09, -0.04, -0.0, 0.0, -0.1, 1.25, 3.06, 1.07, -0.1, 0.83, 2.82, 0.9, -0.1, 0.87, 2.81, 1.0, -0.09, 1.12, 2.95, 0.98, -0.1, 1.26, 3.06, 1.06, -0.1, 0.82, 2.83, 0.9, -0.1, 0.83, 2.83, 1.02, -0.09, 1.15, 3.18, 0.77, -0.1, 1.26, 3.06, 1.07, -0.1, 0.82, 2.83, 0.86, -0.1, 0.85, 2.87, 1.05, -0.1, 1.17, 3.24, 1.37, -0.1, 1.26, 3.06, 1.07, -0.1, 0.84, 2.84, 0.87, -0.1, 0.86, 2.82, 0.96, -0.1, 1.04, 2.84, 1.55], "structure": {"cell_A": [[3.994, 0.0, 0.0], [0.0, 13.71, 0.0], [0.0, 0.0, 38.4]], "symbols": "Te Te Te Hf Te Te Te Te Hf Te Te Te Te Te Te Hf Te Te Te Te Hf Te Te Te Al Co Mn Co Al Co Mn Co Al Co Mn Co Al Co Mn Co Al Co Mn Co Al Co Mn Co Al Co Mn Co Al Co Mn Co Al Co Mn Co Al Co Mn Co Al Co Mn Co Al Co Mn Co Al Co Mn Co Al Co Mn Co Al Co Mn Co Al Co Mn Co", "substrate_atoms": 24, "positions_from_the_learned_potential_A": [[1.99, 2.04, 6.52], [1.99, 4.8, 6.51], [3.99, 10.29, 7.85], [3.99, 3.43, 8.2], [1.99, 7.73, 8.54], [1.99, 12.84, 8.54], [3.99, 5.97, 9.74], [3.99, 0.89, 9.74], [2.0, 10.28, 10.05], [1.99, 3.44, 10.39], [0.0, 11.66, 11.73], [0.0, 8.9, 11.73], [3.99, 2.05, 13.84], [3.99, 4.81, 13.84], [1.98, 10.58, 14.83], [2.0, 3.53, 15.54], [3.99, 7.99, 15.14], [3.96, 13.05, 15.84], [1.99, 6.27, 16.55], [1.98, 1.13, 17.4], [3.98, 10.37, 16.86], [0.0, 3.96, 17.85], [1.98, 11.59, 18.64], [3.97, 8.11, 18.68], [3.97, 12.7, 31.89], [1.98, 11.56, 31.07], [1.98, 0.13, 30.25], [3.97, 12.7, 29.44], [1.98, 11.56, 28.62], [1.98, 0.13, 27.8], [3.97, 12.7, 26.98], [1.98, 11.56, 26.16], [1.98, 0.13, 25.34], [3.97, 12.7, 24.53], [1.98, 11.56, 23.71], [1.98, 0.13, 22.89], [3.97, 12.7, 22.07], [1.98, 11.56, 21.25], [1.98, 0.13, 20.43], [3.97, 12.7, 19.61], [1.98, 9.27, 31.89], [3.97, 8.13, 31.07], [3.97, 10.42, 30.25], [1.98, 9.27, 29.44], [3.97, 8.13, 28.62], [3.97, 10.42, 27.8], [1.98, 9.27, 26.98], [3.97, 8.13, 26.16], [3.97, 10.42, 25.34], [1.98, 9.27, 24.53], [3.97, 8.13, 23.71], [3.97, 10.42, 22.89], [1.98, 9.27, 22.07], [3.97, 8.13, 21.25], [3.97, 10.42, 20.43], [1.98, 9.27, 19.61], [3.97, 5.85, 31.89], [1.98, 4.7, 31.07], [1.98, 6.99, 30.25], [3.97, 5.85, 29.44], [1.98, 4.7, 28.62], [1.98, 6.99, 27.8], [3.97, 5.85, 26.98], [1.98, 4.7, 26.16], [1.98, 6.99, 25.34], [3.97, 5.85, 24.53], [1.98, 4.7, 23.71], [1.98, 6.99, 22.89], [3.97, 5.85, 22.07], [1.98, 4.7, 21.25], [1.98, 6.99, 20.43], [3.97, 5.85, 19.61], [1.98, 2.42, 31.89], [3.97, 1.28, 31.07], [3.97, 3.56, 30.25], [1.98, 2.42, 29.44], [3.97, 1.28, 28.62], [3.97, 3.56, 27.8], [1.98, 2.42, 26.98], [3.97, 1.28, 26.16], [3.97, 3.56, 25.34], [1.98, 2.42, 24.53], [3.97, 1.28, 23.71], [3.97, 3.56, 22.89], [1.98, 2.42, 22.07], [3.97, 1.28, 21.25], [3.97, 3.56, 20.43], [1.98, 2.42, 19.61]], "relaxed_positions_A": [[1.99, 2.04, 6.52], [1.99, 4.8, 6.51], [3.99, 10.29, 7.85], [3.99, 3.43, 8.2], [1.99, 7.73, 8.54], [1.99, 12.84, 8.54], [3.99, 5.97, 9.74], [3.99, 0.89, 9.74], [2.0, 10.28, 10.05], [1.99, 3.44, 10.39], [0.0, 11.66, 11.73], [0.0, 8.9, 11.73], [3.99, 2.05, 13.84], [3.99, 4.81, 13.84], [1.99, 10.41, 15.01], [2.0, 3.48, 15.51], [3.99, 7.95, 15.38], [3.99, 12.89, 15.79], [1.99, 6.11, 16.75], [1.99, 1.07, 17.19], [3.99, 10.35, 17.16], [-0.0, 3.68, 17.91], [1.99, 11.66, 18.76], [3.99, 8.04, 18.85], [3.99, 12.63, 31.93], [1.99, 11.49, 31.11], [1.99, 0.06, 30.29], [3.99, 12.63, 29.47], [1.99, 11.49, 28.66], [1.99, 0.06, 27.84], [3.99, 12.63, 27.02], [1.99, 11.49, 26.2], [1.99, 0.06, 25.38], [3.99, 12.63, 24.58], [1.99, 11.51, 23.76], [1.99, 0.09, 22.94], [3.99, 12.67, 22.17], [1.99, 11.54, 21.33], [1.99, 0.16, 20.52], [3.99, 12.75, 19.75], [1.99, 9.2, 31.93], [3.99, 8.06, 31.11], [3.99, 10.35, 30.29], [1.99, 9.2, 29.47], [3.99, 8.06, 28.66], [3.99, 10.35, 27.84], [1.99, 9.2, 27.02], [3.99, 8.06, 26.2], [3.99, 10.35, 25.38], [1.99, 9.2, 24.57], [3.99, 8.06, 23.76], [3.99, 10.37, 22.94], [1.99, 9.23, 22.14], [3.99, 8.09, 21.32], [3.99, 10.41, 20.52], [1.99, 9.3, 19.62], [3.99, 5.78, 31.93], [1.99, 4.63, 31.11], [1.99, 6.92, 30.29], [3.99, 5.78, 29.47], [1.99, 4.63, 28.66], [1.99, 6.92, 27.84], [3.99, 5.78, 27.02], [1.99, 4.63, 26.2], [1.99, 6.92, 25.38], [3.99, 5.78, 24.56], [1.99, 4.63, 23.72], [1.99, 6.93, 22.93], [3.99, 5.76, 22.1], [1.99, 4.63, 21.21], [1.99, 6.89, 20.52], [3.99, 5.67, 19.6], [1.99, 2.35, 31.93], [3.99, 1.21, 31.11], [3.99, 3.49, 30.29], [1.99, 2.35, 29.47], [3.99, 1.21, 28.66], [3.99, 3.49, 27.84], [1.99, 2.35, 27.02], [3.99, 1.21, 26.2], [3.99, 3.49, 25.38], [1.99, 2.35, 24.55], [3.99, 1.22, 23.74], [3.99, 3.48, 22.92], [1.99, 2.36, 22.07], [3.99, 1.21, 21.24], [3.99, 3.45, 20.53], [1.99, 2.35, 19.49]], "largest_force_eV_per_A": 0.067}, "notes_on_the_results": {"warnings": ["HfTe₅ has few states at its Fermi level, which its faces, strain or doping can therefore move, and it's calculated without spin–orbit coupling. On this k-mesh its slab shows a gap of 0.23 eV, within which that level is unsure, and the standard errors allow half of it.", "The joined cell has rearranged, moving an atom of Te in HfTe₅ by 2.2 Å, and another search could end elsewhere."]}, "run_times": ["structure search with the learned potential PET-MAD and D3 (88 atoms): 182 s on 16 vCPUs (AMD EPYC).", "r²SCAN+rVV10 relaxation of a slab in our DFT code, 9 runs (24 to 88 atoms): 31 to 5,199 s each on 16 vCPUs (AMD EPYC, Intel Xeon).", "r²SCAN+rVV10 single point of a slab in our DFT code, 6 runs (64 to 88 atoms): 82 to 3,304 s each on 60 vCPUs (AMD EPYC, Intel Xeon).", "r²SCAN+rVV10 single point of a slab in our DFT code (24 atoms): 81 s on 16 vCPUs (Intel Xeon)."]}